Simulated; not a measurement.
{"formula": "In2Se2S", "space_group": "I4_1md", "property": "effective masses", "method": {"name": "r²SCAN+rVV10 without spin–orbit coupling or phonons, as the bare bands' conductivity masses, averaged over each edge's carriers at 300 K", "program": "The DFT code and BoltzTraP2 26.3.1", "known_error": "In our tests against HSE06 with spin–orbit coupling, r²SCAN's mean masses were 8% off for the electrons of 12 semiconductors and 13% off for the holes of nine, which were mostly too light."}, "notes": ["A carrier's mass is the harmonic mean over directions.", "The distance to the next band is the least at one k-point, among the states within 0.1 eV of the edge.", "Spin–orbit coupling on its heavy atoms can change the masses markedly.", "Spin–orbit coupling splits a degenerate valence top, and can make the holes' density-of-states mass lighter.", "The remaining notes are on the crystal's structure and ground state.", "The gap in r²SCAN+rVV10 is typically 20 to 30% too narrow, by our tests."], "values": {"electron_mass_mₑ": 0.26, "electron_masses_by_direction_mₑ": {"in the ab plane": 0.25, "along c": 0.28}, "electron_density_of_states_mass_mₑ": 0.25, "effective_density_of_conduction_states_at_300_K_per_cm3": 3e+18, "conduction_bottom_at": "Γ", "distance_to_the_next_conduction_band_eV": 0.9, "hole_mass_mₑ": 0.82, "hole_masses_by_direction_mₑ": {"in the ab plane": 0.59, "along c": 4.1}, "hole_density_of_states_mass_mₑ": 2.0, "effective_density_of_valence_states_at_300_K_per_cm3": 7.2e+19, "valence_top_at": "Γ", "distance_to_the_next_valence_band_eV": 0.0}, "structure": {"cell": {"a": 7.421, "c": 11.953}, "sites": [["In", "8b", 0, 0.2388, 0], ["Se", "8b", 0, 0.24, 0.2171], ["S", "4a", 0, 0, 0.6297]], "relaxed_in": "r²SCAN+rVV10", "starting_structure": "a calculated one from the Alexandria database"}, "ground_state": {"method": "r²SCAN+rVV10", "program": "dft", "energy_above_hull_meV_per_atom": 86, "magnetic_order": "none"}, "notes_on_the_results": {"notes": ["Two bands meet at the valence top."]}, "run_times": {"this_property": ["r²SCAN+rVV10 single point with band energies, 2 runs (10 atoms, 3×3×3 k-mesh): 20 s (bands at 1 k-point) and 43 s (bands at 27 k-points) on 4 vCPUs.", "r²SCAN+rVV10 single point with band energies, 5 runs (10 atoms, 3×3×3 k-mesh): from 20 s (bands at 111 k-points) to 37 s (bands at 248 k-points) on 16 vCPUs (AMD EPYC), summing to 2.5 min.", "BoltzTraP2, band interpolation and Boltzmann transport (10 atoms, 3 bands, 616 irreducible k-points): 16 s on 4 vCPUs (AMD EPYC).", "Together these used 45 vCPU-minutes."]}}